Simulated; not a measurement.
{"title": "SiH₂Cl₂(g) → SiH₂Cl* + Cl*, at two bonded surface atoms (bare Ge and bare Ge) on otherwise H-covered Ge(110)", "sort": "dissociative adsorption", "process": "epitaxy on Ge from the vapour, or its doping, pretreatment or contamination", "equation": "SiH₂Cl₂(g) → SiH₂Cl* + Cl*", "surface": "H-covered Ge(110): unreconstructed. Each dangling bond bears H, except at the reacting site. The site is two bonded surface atoms (Ge and Ge), which are bare. What it costs to uncover a site isn't counted. In the equation, * marks a group on the surface.", "molecules": ["dichlorosilane"], "series": [{"series": "dissociative adsorption, as the crystal changes (reaction: SiH₂Cl₂(g) → SiH₂Cl* + Cl*; face: (110); cover of the other sites: H; site: two bonded surface atoms)", "what_changes": "the crystal", "here": "Ge, at two bonded surface atoms (bare Ge and bare Ge)"}, {"series": "dissociative adsorption, as the reaction changes (crystal: Ge; face: (110); cover of the other sites: H; at two bonded surface atoms (bare Ge and bare Ge))", "what_changes": "the reaction", "here": "SiH₂Cl₂(g) → SiH₂Cl* + Cl*"}, {"series": "dissociative adsorption, as the face changes (reaction: SiH₂Cl₂(g) → SiH₂Cl* + Cl*; crystal: Ge; cover of the other sites: H)", "what_changes": "the face", "here": "(110), at two bonded surface atoms (bare Ge and bare Ge)"}], "method": {"slab": "The slab has 5 atomic layers, and was built at the bulk's r²SCAN+rVV10 lattice constants. Its lowest layer is held, as is the underside's ending of H. The top's reconstruction and cover were chosen, and weren't tested against others. For this record DFT relaxed all but the 24 held atoms of the slab's 82 (Ge₆₀H₂₂), in a periodic cell of 12.00 by 11.31 Å at 90° (1.36 nm²) that is 27.5 Å high.", "dft": "Plane-wave PAW DFT in our DFT code, with a cutoff of 510 eV (around which the plane waves fade out), a 2×2 mesh of k-points shifted from Γ by 0.5 and 0.5 of a step, Gaussian smearing of 0.02 eV and a dipole correction. Each gas is one molecule in a box, at the same cutoff. Structures were converged on r²SCAN+rVV10's own forces, to 0.03 eV/Å unless a doubt says otherwise, by our optimiser, in which a learned potential only chooses the next point. Each energy is then a single point with a search for lower electronic states, magnetic ones included. The values in HSE06-D3(BJ), rev-vdW-DF2 and RPBE are such single points on r²SCAN+rVV10's structures, and not those methods' own minima or saddles. RPBE has no dispersion term, so can put a state that dispersion binds, as it does a large adsorbed molecule, far too high. The values on a finer k-mesh are single points on the same structures. VASP 6.6.1 repeated r²SCAN+rVV10's single points, with its own PAW datasets and a cutoff of 600 eV.", "search": "Paths were searched with the potential PET-MAD (PET-MAD-S 1.6, learned from r²SCAN without spin), with D3(BJ) added. From 2 choices of reacting atoms it relaxed 112 poses with the bonds half made, tried to climb from 20 of them to saddles, and drove the bonds from 10 other starts, and found 10 paths, repeats included. 5 of the lowest paths were then tried in DFT. The record gives one that runs downhill from the gas if there is one, and otherwise the lowest, preferring those without side reactions. Each saddle has a negative curvature in DFT, and was followed down on both sides. A lower path, or another reaction altogether, may exist. Any barrier between the gas and the path's start wasn't searched for in DFT.", "clusters": "A value “on a cluster” is the slab's in HSE06-D3(BJ), plus the named method's less HSE06-D3(BJ)'s on H14Cl2Ge6Si, which is cut from each structure around the reacting atoms, with H on its 10 cut bonds. A gas is its own cluster. Those runs are our DFT code's, all-electron and scalar-relativistic, with the functionals in x2c-TZVPPall with added diffuse functions, and with no counterpoise correction. Whatever the cluster leaves out, such as most of a molecule's binding by dispersion, stays the hybrid's. As a test of the cut, the change from r²SCAN+rVV10 to HSE06-D3(BJ) in the barrier differs by 0.01 eV between cluster and slab, or 2% of that value.", "zero_point_terms": "They are harmonic, from the vibrations of 13 atoms at and around the reacting bonds, with all the others held. Each is for r²SCAN+rVV10's own states, and needn't suit a method whose value is between others.", "warnings": "The optimiser's points go through the program's interface for dynamics, which can warn of a trajectory's energy whenever the search jumps to an unrelated structure. A real change of electronic state at a given structure shows against its single point, and is then listed as a doubt."}, "known_errors": ["This sort of step missed our check against measurements. Against 3 measured activation energies of hydrides' and HCl's sticking on Si(001) and Ge(001), with zero-point terms added and the lowest of our mechanisms for each, r²SCAN+rVV10 was off by 0.33 eV on average (98% of their mean size), and too low in each. On the same structures the error was 0.26 eV (77%) in HSE06-D3(BJ), 0.21 eV (62%) in rev-vdW-DF2, 0.19 eV (57%) in RPBE. An apparent activation energy of sticking is only a rough measure of the saddle's energy from the gas.", "In 94 random steps of this kind, a second search with two to four times the tries found a path more than 0.1 eV lower, or one with no barrier, in 6, where barriers averaged 1.0 eV. Six slower ones hadn't ended, and neither search can find a mechanism that wasn't among its routes.", "On our structures, mostly of non-metals, VASP's single points repeated 133 of r²SCAN+rVV10's barriers to 0.008 eV on average (1% of their mean size), and 159 reaction energies to 0.012 eV (1%). A finer k-mesh moved such values by under 0.01 eV on average (under 1%), and by 0.17 eV at most.", "Energies are electronic ones, extrapolated to no smearing, with no zero-point, thermal or entropy terms and no spin–orbit coupling. They hold for this slab and coverage, and the slab's size wasn't varied for this case."], "reacting_bonds": {"site_and_mechanism": "SiH₂Cl goes to a surface Ge atom and Cl to the other", "bonds_to_form": ["Si83–Ge4", "Cl84–Ge8"], "bonds_to_break": ["Si83–Cl84"]}, "outcome": "One saddle was found on the path.", "values": [{"quantity": "barrier", "definition": "The energy of the saddle less that of the path's start.", "eV": {"r²SCAN+rVV10": 0.41, "HSE06-D3(BJ)": 0.43, "rev-vdW-DF2": 0.54, "RPBE": 0.61, "ωB97M-V on a cluster": 0.53, "r²SCAN+rVV10 on a finer k-mesh": 0.4, "r²SCAN+rVV10 in VASP": 0.43}, "agreement": "The slab's 3 methods with dispersion span 0.13 eV, or 32% of r²SCAN+rVV10's value.", "zero_point_term_to_add_eV": {"r²SCAN+rVV10": -0.02}}, {"quantity": "saddle's energy from the gas", "definition": "The energy of the saddle less that of the reactants apart. It's negative where the saddle lies below the gas's level.", "eV": {"r²SCAN+rVV10": 0.05, "HSE06-D3(BJ)": -0.07, "rev-vdW-DF2": 0.23, "RPBE": 0.84, "ωB97M-V on a cluster": 0.05, "r²SCAN+rVV10 on a finer k-mesh": 0.04, "r²SCAN+rVV10 in VASP": 0.06}, "agreement": "The slab's 3 methods with dispersion disagree on the sign, and span 0.30 eV. RPBE, without dispersion, has the same sign as r²SCAN+rVV10.", "zero_point_term_to_add_eV": {"r²SCAN+rVV10": 0.0}}, {"quantity": "reverse barrier", "definition": "The energy of the saddle less that of the path's end.", "eV": {"r²SCAN+rVV10": 1.63, "HSE06-D3(BJ)": 1.72, "rev-vdW-DF2": 1.45, "RPBE": 1.35, "ωB97M-V on a cluster": 1.75, "r²SCAN+rVV10 on a finer k-mesh": 1.62, "r²SCAN+rVV10 in VASP": 1.64}, "agreement": "The slab's 3 methods with dispersion span 0.27 eV, or 17% of r²SCAN+rVV10's value.", "zero_point_term_to_add_eV": {"r²SCAN+rVV10": -0.02}}, {"quantity": "largest rise", "definition": "Each method's own largest rise from one state to a later one, between the reactants and the products, among the states that it calculated. In r²SCAN+rVV10 it's from the path's start to the saddle.", "eV": {"r²SCAN+rVV10": 0.41, "HSE06-D3(BJ)": 0.43, "rev-vdW-DF2": 0.54, "RPBE": 0.84, "ωB97M-V on a cluster": 0.53, "r²SCAN+rVV10 on a finer k-mesh": 0.4, "r²SCAN+rVV10 in VASP": 0.43}, "agreement": "The slab's 3 methods with dispersion span 0.13 eV, or 32% of r²SCAN+rVV10's value.", "zero_point_term_to_add_eV": {"r²SCAN+rVV10": -0.02}}, {"quantity": "adsorption energy", "definition": "The energy of the path's start less that of the reactants apart. It's negative where the gas binds, before it reacts. Only places near the reacting sites were searched.", "eV": {"r²SCAN+rVV10": -0.36, "HSE06-D3(BJ)": -0.5, "rev-vdW-DF2": -0.31, "RPBE": 0.23, "ωB97M-V on a cluster": -0.48, "r²SCAN+rVV10 on a finer k-mesh": -0.36, "r²SCAN+rVV10 in VASP": -0.37}, "agreement": "The slab's 3 methods with dispersion agree on the sign, and span 0.19 eV, or 53% of r²SCAN+rVV10's value. RPBE, without dispersion, has the opposite sign to r²SCAN+rVV10.", "zero_point_term_to_add_eV": {"r²SCAN+rVV10": 0.01}}, {"quantity": "reaction energy", "definition": "The energy of the path's end less that of the reactants apart. It's negative where the step releases energy. The product is the minimum in which this path ends, and may not be the lowest.", "eV": {"r²SCAN+rVV10": -1.58, "HSE06-D3(BJ)": -1.79, "rev-vdW-DF2": -1.22, "RPBE": -0.51, "ωB97M-V on a cluster": -1.7, "r²SCAN+rVV10 on a finer k-mesh": -1.58, "r²SCAN+rVV10 in VASP": -1.59}, "agreement": "The slab's 3 methods with dispersion agree on the sign, and span 0.57 eV, or 36% of r²SCAN+rVV10's value. RPBE, without dispersion, has the same sign as r²SCAN+rVV10.", "zero_point_term_to_add_eV": {"r²SCAN+rVV10": 0.02}}], "rate_constants": {"about": "log₁₀ of rates in s⁻¹ over one saddle at one site, by harmonic transition-state theory. Each takes its method's energies, and r²SCAN+rVV10's quantum vibrations of the atoms that the zero-point terms cover, with those under 50 cm⁻¹ raised to that. The spread is that of the methods with dispersion. It isn't the whole error, since tunnelling, other paths, anharmonic motion and the other atoms' entropy are left out. None is given where a barrier is too low for the theory, or from a molecule that the method binds by under 3kT. They haven't been checked against measurements, and aren't rates of growth or etching.", "tables": [{"of": "From the gas over the saddle. It's for a free site and an ideal gas at 1 Torr, and holds while adsorbed molecules mostly desorb again. None is given where they would mostly fill the site.", "rates": [{"celsius": 300, "log10_per_second": {"r²SCAN+rVV10": -0.1, "HSE06-D3(BJ)": 0.9, "rev-vdW-DF2": -1.7, "RPBE": -7.1, "ωB97M-V on a cluster": -0.1}, "spread_in_decades": 2.6}, {"celsius": 400, "log10_per_second": {"r²SCAN+rVV10": 0.1, "HSE06-D3(BJ)": 1.0, "rev-vdW-DF2": -1.3, "RPBE": -5.9, "ωB97M-V on a cluster": 0.1}, "spread_in_decades": 2.3}, {"celsius": 500, "log10_per_second": {"r²SCAN+rVV10": 0.2, "HSE06-D3(BJ)": 1.0, "rev-vdW-DF2": -1.0, "RPBE": -5.0, "ωB97M-V on a cluster": 0.2}, "spread_in_decades": 2.0}]}, {"of": "From the path's start over the saddle. The molecule can desorb instead, so this doesn't rank gases by how readily they react.", "rates": [{"celsius": 300, "log10_per_second": {"r²SCAN+rVV10": 8.0, "HSE06-D3(BJ)": 7.8, "rev-vdW-DF2": 6.8, "RPBE": null, "ωB97M-V on a cluster": 7.0}, "spread_in_decades": 1.2}, {"celsius": 400, "log10_per_second": {"r²SCAN+rVV10": 8.5, "HSE06-D3(BJ)": 8.4, "rev-vdW-DF2": 7.5, "RPBE": null, "ωB97M-V on a cluster": 7.6}, "spread_in_decades": 1.0}, {"celsius": 500, "log10_per_second": {"r²SCAN+rVV10": 8.9, "HSE06-D3(BJ)": 8.8, "rev-vdW-DF2": 8.0, "RPBE": null, "ωB97M-V on a cluster": 8.1}, "spread_in_decades": 0.9}]}, {"of": "Backwards from the path's end over the saddle.", "rates": [{"celsius": 300, "log10_per_second": {"r²SCAN+rVV10": -1.7, "HSE06-D3(BJ)": -2.5, "rev-vdW-DF2": -0.2, "RPBE": 0.7, "ωB97M-V on a cluster": -2.8}, "spread_in_decades": 2.6}, {"celsius": 400, "log10_per_second": {"r²SCAN+rVV10": 0.4, "HSE06-D3(BJ)": -0.3, "rev-vdW-DF2": 1.7, "RPBE": 2.5, "ωB97M-V on a cluster": -0.5}, "spread_in_decades": 2.2}, {"celsius": 500, "log10_per_second": {"r²SCAN+rVV10": 2.0, "HSE06-D3(BJ)": 1.4, "rev-vdW-DF2": 3.1, "RPBE": 3.8, "ωB97M-V on a cluster": 1.2}, "spread_in_decades": 1.9}]}]}, "states": {"about": "All of these are r²SCAN+rVV10's, unless a key names another method. An atom's number is its place in the cell, and a bonded neighbour is any atom within about 1.3 times the sum of the covalent radii, which at a saddle can be a mere contact. Energies count from the surface before the step, with any arriving gas far away. An imaginary wavenumber is from DFT's curvature along a direction that the optimiser's model gave, so its size is a lower limit. Stiff vibrations are the harmonic ones above 1300 cm⁻¹, of the atoms around the reacting bonds alone. Bader's charges are left out where their basins were doubtful, and on a slab with covalent bonds between like atoms, where their signs can mislead. Löwdin's are on another scale, and are too positive by the electrons that their orbitals miss, as their mean shows. A slab's gap and edges are those of the whole thin slab at its k-points, surface states and underside included, so they aren't the material's own. Those points omit Γ, so they can overstate even the slab's gap, and serve only to compare states. Where a molecule has no bound empty level, its LUMO is a state of its box. The dipole is the whole cell's, and is positive where its positive end is on top.", "in_order": [{"state": "the surface before the step", "is": "a minimum", "stiff_vibrations_per_cm": [2015, 2043], "bonded_neighbours_Å": {"Ge4": "Ge8 2.43, Ge7 2.43, Ge16 2.43", "Ge8": "Ge4 2.43, Ge5 2.50, Ge20 2.57"}, "loewdin_charges_e": {"Ge4": 0.18, "Ge8": -0.08, "mean of all atoms": 0.03}, "gap_eV": {"r²SCAN+rVV10": 0.98, "HSE06-D3(BJ)": 1.33}, "band_edges_from_the_vacuum_eV": {"r²SCAN+rVV10": {"highest_filled": -5.0, "lowest_empty": -4.02}, "HSE06-D3(BJ)": {"highest_filled": -5.14, "lowest_empty": -3.81}}, "dipole_e_Å": -0.06}, {"state": "the arriving gas", "is": "a molecule of SiH₂Cl₂", "lengths_Å": {"Si83–Cl84": 2.04}, "stiff_vibrations_per_cm": [2268, 2280], "bonded_neighbours_Å": {"Si83": "H86 1.47, H87 1.47, Cl84 2.04, Cl85 2.04", "Cl84": "Si83 2.04"}, "loewdin_charges_e": {"Si83": 0.97, "Cl84": -0.24, "mean of all atoms": 0.07}, "homo_lumo_gap_eV": {"r²SCAN+rVV10": 7.38, "HSE06-D3(BJ)": 8.03}}, {"state": "the path's start", "is": "a minimum", "energy_eV": -0.36, "lengths_Å": {"Si83–Ge4": 3.71, "Cl84–Ge8": 3.01, "Si83–Cl84": 2.07}, "stiff_vibrations_per_cm": [2005, 2033, 2275, 2299], "bonded_neighbours_Å": {"Ge4": "Ge8 2.45, Ge7 2.50, Ge16 2.54", "Ge8": "Ge5 2.44, Ge20 2.44, Ge4 2.45", "Si83": "H86 1.47, H87 1.47, Cl85 2.04, Cl84 2.07", "Cl84": "Si83 2.07"}, "loewdin_charges_e": {"Ge4": -0.14, "Ge8": 0.2, "Si83": 0.94, "Cl84": -0.19, "mean of all atoms": 0.03}, "gap_eV": {"r²SCAN+rVV10": 1.22, "HSE06-D3(BJ)": 1.57}, "dipole_e_Å": 0.04}, {"state": "the saddle", "is": "a saddle", "energy_eV": 0.05, "lengths_Å": {"Si83–Ge4": 2.67, "Cl84–Ge8": 2.41, "Si83–Cl84": 2.35}, "angles_deg": {"Cl84–Si83–Ge4": 79, "Si83–Cl84–Ge8": 97}, "imaginary_wavenumber_per_cm": 129, "stiff_vibrations_per_cm": [2028, 2049, 2183, 2243], "bonded_neighbours_Å": {"Ge4": "Ge8 2.41, Ge7 2.46, Ge16 2.46, Si83 2.67", "Ge8": "Cl84 2.41, Ge4 2.41, Ge20 2.43, Ge5 2.43", "Si83": "H87 1.48, H86 1.48, Cl85 2.11, Cl84 2.35, Ge4 2.67", "Cl84": "Si83 2.35, Ge8 2.41"}, "loewdin_charges_e": {"Ge4": -0.11, "Ge8": 0.24, "Si83": 0.78, "Cl84": -0.13, "mean of all atoms": 0.03}, "gap_eV": {"r²SCAN+rVV10": 1.86, "HSE06-D3(BJ)": 2.25}, "dipole_e_Å": -0.42}, {"state": "the path's end", "is": "a minimum", "energy_eV": -1.58, "lengths_Å": {"Si83–Ge4": 2.39, "Cl84–Ge8": 2.21, "Si83–Cl84": 4.08}, "stiff_vibrations_per_cm": [2050, 2065, 2215, 2240], "bonded_neighbours_Å": {"Ge4": "Si83 2.39, Ge7 2.44, Ge8 2.44, Ge16 2.44", "Ge8": "Cl84 2.21, Ge20 2.43, Ge5 2.44, Ge4 2.44", "Si83": "H86 1.48, H87 1.48, Cl85 2.06, Ge4 2.39", "Cl84": "Ge8 2.21"}, "loewdin_charges_e": {"Ge4": -0.06, "Ge8": 0.31, "Si83": 0.66, "Cl84": -0.28, "mean of all atoms": 0.03}, "gap_eV": {"r²SCAN+rVV10": 2.09, "HSE06-D3(BJ)": 2.45}, "dipole_e_Å": -0.28}]}, "structures": {"about": "Positions in Å of the reacting groups and the atoms that hold them, with the vacuum along +z. The slab is periodic in its plane, so two bonded atoms may be printed a cell apart. The minima and saddles are r²SCAN+rVV10's.", "the path's start": "Ge4 1.90 3.94 15.62; Ge5 5.97 4.24 15.14; Ge7 0.07 5.58 15.20; Ge8 3.79 5.29 14.86; Ge16 2.04 2.90 13.31; Ge20 3.97 7.09 13.22; Si83 3.38 5.55 18.61; Cl84 4.21 6.96 17.33; Cl85 3.85 6.11 20.52; H86 1.92 5.59 18.44; H87 4.01 4.26 18.31", "the saddle": "Ge4 1.99 4.08 15.35; Ge5 6.03 4.25 15.15; Ge7 0.07 5.61 15.17; Ge8 3.93 5.45 14.90; Ge16 1.97 2.79 13.27; Ge20 4.01 7.17 13.20; Si83 2.60 4.17 17.95; Cl84 3.58 6.17 17.18; Cl85 3.07 4.85 19.89; H86 1.16 3.97 18.18; H87 3.53 3.04 17.83", "the path's end": "Ge4 1.98 4.22 15.22; Ge5 6.02 4.24 15.19; Ge7 0.01 5.65 15.20; Ge8 3.99 5.59 15.10; Ge16 2.00 2.80 13.23; Ge20 4.00 7.11 13.20; Si83 2.16 3.17 17.37; Cl84 3.97 6.80 16.95; Cl85 0.82 4.12 18.63; H86 1.82 1.73 17.38; H87 3.52 3.37 17.90"}, "run_times": ["relaxations with the learned potential PET-MAD and D3(BJ) (82 atoms): 18 s on 8 vCPUs (Intel Xeon).", "search for the step's paths with the learned potential PET-MAD and D3(BJ) (87 atoms): 1,721 s on 16 vCPUs (AMD EPYC).", "r²SCAN+rVV10 relaxation in our DFT code, with the learned potential PET-MAD choosing the steps, 4 runs (82 to 87 atoms): 94 to 144 s each on 16 vCPUs (AMD EPYC).", "r²SCAN+rVV10 single point in our DFT code, with a search for lower electronic states, 7 runs (82 to 87 atoms): 131 to 219 s each on 16 vCPUs (AMD EPYC, Intel Xeon).", "r²SCAN+rVV10 relaxation of a molecule in our DFT code, with the learned potential PET-MAD choosing the steps (5 atoms): 17 s on 8 vCPUs (AMD EPYC).", "r²SCAN+rVV10 single point of a molecule in our DFT code, with a search for lower electronic states, 2 runs (5 atoms): 21 to 22 s each on 8 vCPUs (AMD EPYC).", "r²SCAN+rVV10 search for saddles and their ends in our DFT code, with the learned potential PET-MAD choosing the steps (87 atoms): 2,267 s on 16 vCPUs (AMD EPYC).", "rev-vdW-DF2 single point of a molecule in our DFT code, with a search for lower electronic states (5 atoms): 11 s on 8 vCPUs (AMD EPYC).", "RPBE single point of a molecule in our DFT code, with a search for lower electronic states (5 atoms): 7 s on 8 vCPUs (AMD EPYC).", "HSE06-D3(BJ) single point of a molecule in our DFT code, with a search for lower electronic states (5 atoms): 16 s on 8 vCPUs (AMD EPYC).", "rev-vdW-DF2 single point in our DFT code, with a search for lower electronic states (82 atoms): 182 s on 16 vCPUs (AMD EPYC).", "RPBE single point in our DFT code, with a search for lower electronic states (82 atoms): 160 s on 16 vCPUs (Intel Xeon).", "HSE06-D3(BJ) single point in our DFT code, with a search for lower electronic states (82 atoms): 23 s on one H200.", "r²SCAN+rVV10 single point in our DFT code, with a search for lower electronic states (82 atoms): 241 s on 32 vCPUs (AMD EPYC).", "rev-vdW-DF2 single points on 3 structures in our DFT code, with a search for lower electronic states (87 atoms): 381 s on 16 vCPUs (AMD EPYC).", "RPBE single points on 3 structures in our DFT code, with a search for lower electronic states (87 atoms): 320 s on 16 vCPUs (Intel Xeon).", "HSE06-D3(BJ) single points on 3 structures in our DFT code, with a search for lower electronic states (87 atoms): 78 s on one H200.", "r²SCAN+rVV10 single points on 3 structures in our DFT code, with a search for lower electronic states (87 atoms): 804 s on 32 vCPUs (AMD EPYC).", "r²SCAN+rVV10 force constants by finite differences in our DFT code, 4 runs (82 to 87 atoms): 974 to 1,687 s each on 16 vCPUs (AMD EPYC).", "r²SCAN+rVV10 force constants by finite differences in our DFT code (5 atoms): 58 s on 8 vCPUs (AMD EPYC).", "single points of a molecule or a capped cluster in HSE06-D3(BJ), ωB97M-V, r²SCAN+rVV10, in a triple-zeta basis, in our DFT code, 5 runs (5 to 23 atoms): 3 to 58 s each on 8 vCPUs (AMD EPYC)."]}